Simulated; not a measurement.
{"formula": "Y4CuZn3", "space_group": "P4/mmm", "property": "Bader charges", "method": {"name": "r²SCAN, with Bader's analysis of the density", "program": "our DFT code", "known_error": "In our tests on over 100 crystals, our DFT code's and VASP's mean charges of an element differed by 0.01 e in the median, and by about 0.3 e at most, in perchlorates, where our DFT code's match a calculation with all the electrons."}, "notes": ["A Bader charge is not an oxidation state: in a salt it's usually smaller, and in an alloy it also counts how the atoms share the space.", "Our own script averages the atoms' charges, and gives any maximum of the density on a bond between two like atoms of a non-metal or metalloid to those atoms.", "Electrons between the atoms, as in an electride, count as an atom's unless the density has a maximum there."], "structure": {"cell": {"a": 3.529, "c": 14.234}, "sites": [["Y", "2g", 0, 0, 0.1199], ["Y", "2g", 0, 0, 0.3736], ["Cu", "1c", 0.5, 0.5, 0], ["Zn", "1d", 0.5, 0.5, 0.5], ["Zn", "2h", 0.5, 0.5, 0.2483]], "relaxed_in": "r²SCAN", "starting_structure": "a calculated one from the Alexandria database"}, "values": {"mean_charges_e": {"Y": 1.49, "Cu": -1.59, "Zn": -1.46}, "mean_basin_volumes_Å3": {"Y": 17.4, "Cu": 26.1, "Zn": 27.3}}, "ground_state": {"method": "r²SCAN", "program": "our DFT code", "energy_above_hull_meV_per_atom": 7, "magnetic_order": "none"}, "run_times": {"this_property": ["Our DFT code, r²SCAN single point with Bader charges (8 atoms, 484 k-points): 20 s on 4 vCPUs (AMD EPYC)."]}}